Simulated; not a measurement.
{"formula": "Hf5Mn4Ir", "space_group": "P4/mmm", "property": "magnetic ground state among collinear orders", "method": {"name": "r²SCAN", "program": "dft", "known_error": "On metals of V to Ni other than oxides and halides in our tests, it told rightly whether a magnet has a net moment or is an antiferromagnet in 82 of 96, made strong magnets' net moments 14% too large on average, and gave moments to 13 of 22 that have no magnetic order. Its competing phases and elements may have used any of our builds. Put on one zero, their energies agreed within 0.13 meV per atom in nine of ten, but about one magnetic run in fifty ended in another state."}, "notes": ["The moments are spins alone, and a site's is that within a sphere whose radius is about 0.4 of its atom's shortest bond.", "A label such as Hf2 counts that element's sites, in the structure's order.", "The values with spin–orbit coupling rest on a further run, with no atom moved and the spins started along c. All the others leave it out.", "Plain r²SCAN's moments in the antiferromagnetic metals that we tested were about right where the measured ones are large, but 1 to 2 μB too high where those are about 2 μB or less. Plain r²SCAN also gives moments, small or large, to many metals that have no magnetic order.", "r²SCAN's large moments on Mn made several metals' volumes over 5% too large in our tests."], "caution": "Some of these results are doubtful; see the notes after them.", "values": {"magnetic_order": "antiferromagnetic", "kind_of_order_is_decided_in_this_method": true, "net_moment_μB_per_formula_unit": 0.0, "site_moments_μB": {"Hf2": [0.2, -0.2], "Mn1": [3.02, -3.02]}, "with_spin_orbit": {"sizes_of_spin_moments_μB": {"Hf": {"from": 0.0, "to": 0.19}, "Mn": {"from": 0.03, "to": 3.04}}}, "without_it_on_the_same_k_points": {"sizes_of_spin_moments_μB": {"Hf": {"from": 0.0, "to": 0.2}, "Mn": {"from": 0.02, "to": 3.01}}}, "list_of_orders": [{"order": "the ground state's order (spins opposed in all of the Mn1–Mn1 pairs at 3.15 Å, none at 3.22 Å and all at 12.86 Å)", "energy_meV_per_magnetic_atom": -23}, {"order": "spins opposed in none of the Mn1–Mn1 pairs at 3.15 Å, none at 3.22 Å and all at 12.86 Å", "energy_meV_per_magnetic_atom": -1.8}, {"order": "parallel spins", "energy_meV_per_magnetic_atom": 0}, {"order": "spins opposed in none of the Mn1–Mn1 pairs at 3.15 Å, half at 3.22 Å and none at 12.86 Å", "energy_meV_per_magnetic_atom": 13.3}]}, "structure": {"cell": {"a": 3.195, "c": 16.252}, "sites": [["Hf", "1a", 0, 0, 0], ["Hf", "2g", 0, 0, 0.2095], ["Hf", "2g", 0, 0, 0.3964], ["Mn", "2h", 0.5, 0.5, 0.1025], ["Mn", "2h", 0.5, 0.5, 0.3028], ["Ir", "1d", 0.5, 0.5, 0.5]], "relaxed_in": "r²SCAN", "starting_structure": "a calculated one from the Alexandria database"}, "ground_state": {"method": "r²SCAN", "program": "dft", "energy_above_hull_meV_per_atom": 120}, "notes_on_the_results": {"notes": ["By their coarse meshes of k-points, the list's energies can be several meV off.", "Spins are parallel out to 3.19 Å, and opposed in all of the Mn1–Mn1 pairs at 3.33 Å and in none at 4.52 Å. The spins form alternating (001) layers, 3.3 to 12.9 Å apart.", "This is the lowest state found from 20 collinear starts. The list's distances and energies, per magnetic atom, are from rougher runs with fewer k-points, on the structure relaxed from parallel spins. With the two compared states relaxed and with the full k-points, this state lies 40 meV per magnetic atom below parallel spins. The list leaves out further states, from +132 up. The atoms that count as magnetic here are half of the Mn."]}}